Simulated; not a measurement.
{"formula": "Pd7PtAg4", "space_group": "P-1", "property": "electric field gradients and quadrupole couplings", "method": {"name": "r²SCAN", "program": "our DFT code", "known_error": "These runs use's own PAW data, which differ from the ground state's."}, "notes": ["The gradients are for atoms at rest. Vzz is the tensor's principal value of largest size. A coupling is the size of eQVzz/h, for the isotope's tabulated quadrupole moment Q (Stone, IAEA, INDC(NDS)-0833, 2021). A site's number counts its element's sites in the structure's order.", "Spin–orbit coupling is left out, which can move the gradients at and beside Pt. In our tests it moved some heavy elements' by next to nothing, and Bi's in Bi₂Se₃ by over half.", "We haven't compared a gradient at Pt with measurement, so the known error doesn't cover it."], "values": {"sites": {"Pd1": {"Vzz_1e21_V_per_m2": -4.39, "asymmetry": 0.17, "isotope": "105Pd", "quadrupole_coupling_size_MHz": 70.1, "highest_NQR_line_MHz": 20.9}, "Pd2": {"Vzz_1e21_V_per_m2": -2.56, "asymmetry": 0.58, "isotope": "105Pd", "quadrupole_coupling_size_MHz": 40.8, "highest_NQR_line_MHz": 11.6}, "Pd3": {"Vzz_1e21_V_per_m2": 0.91, "asymmetry": 0.39, "isotope": "105Pd", "quadrupole_coupling_size_MHz": 14.5, "highest_NQR_line_MHz": 4.21}, "Pd4": {"Vzz_1e21_V_per_m2": -4.06, "asymmetry": 0.34, "isotope": "105Pd", "quadrupole_coupling_size_MHz": 64.8, "highest_NQR_line_MHz": 19.0}, "Pt": {"Vzz_1e21_V_per_m2": -6.49, "asymmetry": 0.19, "Vzz_axis": "at 88° to its shortest bond (to Pd)"}, "Ag1": {"Vzz_1e21_V_per_m2": -1.36, "asymmetry": 0.7}, "Ag2": {"Vzz_1e21_V_per_m2": 1.35, "asymmetry": 0.06}}}, "structure": {"cell": {"a": 4.838, "b": 5.592, "c": 7.132, "alpha": 90.04, "beta": 102.98, "gamma": 90.02}, "sites": [["Pd", "1a", 0, 0, 0], ["Pd", "2i", 0.2151, 0.4988, 0.6675], ["Pd", "2i", 0.2763, 0.2573, 0.3293], ["Pd", "2i", 0.4984, 0.2543, 0.0021], ["Pt", "1c", 0, 0.5, 0], ["Ag", "2i", 0.2236, 0.9983, 0.6683], ["Ag", "2i", 0.283, 0.7514, 0.3341]], "relaxed_in": "r²SCAN", "starting_structure": "a calculated one from the Alexandria database"}, "ground_state": {"method": "r²SCAN", "program": "our DFT code", "energy_above_hull_meV_per_atom": 29, "magnetic_order": "none"}, "notes_on_the_results": {"notes": ["By Löwdin's projections in our DFT code, Pt's d orbitals hold 9.04 electrons, and dxy + dx²−y² − (dxz + dyz)/2 − dz² is −0.12, with z along the axis of Vzz. These counts move charge from anions to cations, so they compare only between sites with like neighbours, and to about 0.03 electron. A positive imbalance makes Vzz more positive, but uneven p orbitals, which aren't counted, often outweigh it.", "The gradient at Pd1, Pd2, Pd3, Pd4 and Pt is what is left of large parts that cancel. In our repeats of gradients over 0.3 × 10²¹ V/m² that passed our other checks, our DFT code's and VASP's sizes differed by over a quarter at 3 of 36 sites of Pd.", "At Pd1, Pd2, Pd3, Pd4, Ag1 and Ag2, a coarser mesh of k-points may change the gradient by up to a quarter, or by 0.04 × 10²¹ V/m² where it is small."]}, "run_times": {"this_property": ["Our DFT code, r²SCAN single point with electric field gradients (12 atoms, 980 k-points): 86 s on 16 vCPUs (Intel Xeon).", "Our DFT code, r²SCAN single point with electric field gradients on a coarser k-mesh as a check (12 atoms, 480 k-points): 24 s on 16 vCPUs (Intel Xeon).", "Our DFT code, r²SCAN single point (12 atoms, 480 k-points): 51 s on 16 vCPUs (AMD EPYC).", "Together these used 43 vCPU-minutes."]}}